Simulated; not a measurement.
{"formula": "In3AlAs4", "space_group": "P-43m", "property": "refractive index and optical absorption", "method": {"name": "r²SCAN+rVV10 by independent particles, moved to HSE06's gap, without excitons, local fields, phonons or spin–orbit coupling", "program": "dft", "known_error": "In our tests on 54 crystals with direct gaps over 1.2 eV, it missed the refractive index measured below the gap by 3% on average, while Abbe numbers were about a quarter too high, and absorption near the edge was often only half the measured."}, "notes": ["The onsets share the error of HSE06's gap. In our tests on 150 semiconductors to which it gave 1 to 4 eV, HSE06 missed the measured gap by 0.3 eV on average, and was up to about 1 eV too narrow in ionic ones."], "caution": "Some of these results are doubtful; see the notes after them.", "values": {"refractive_index_at_long_wavelengths": 3.22, "electronic_permittivity": 10.4, "refractive_index_at_589_nm": 3.67, "abbe_number": null, "onset_of_direct_absorption_at_1_per_μm_eV": 1.09, "onset_above_band_gap_eV": 0.05, "onset_of_direct_absorption_at_10_per_μm_eV": 2.45, "direct_absorption_at_589_nm_per_μm": 6.3, "efficiency_of_an_ideal_solar_cell_0.5_μm_thick_by_direct_absorption_percent": 29.6}, "structure": {"cell": {"a": 5.972}, "sites": [["In", "3c", 0, 0.5, 0.5], ["Al", "1a", 0, 0, 0], ["As", "4e", 0.2391, 0.2391, 0.2391]], "relaxed_in": "r²SCAN+rVV10", "starting_structure": "an ordered model of a disordered alloy, made by putting other elements into a structure from the Materials Project or the Crystallography Open Database and relaxing it with the learned potential PET-OMat"}, "ground_state": {"method": "r²SCAN+rVV10", "program": "dft", "energy_above_hull_meV_per_atom": 8, "magnetic_order": "none"}, "notes_on_the_results": {"notes": ["Every transition is moved up by 0.29 eV, which makes the least direct gap 1.04 eV, as in HSE06. That is also its band gap.", "The transition across r²SCAN+rVV10's least direct gap, at Γ, is allowed: its Kane energy 2|p|²/m is 14.54 eV, as a mean over polarisations. That is summed over the 3 transitions within about 0.03 eV of the lowest.", "Up to 8 eV, the mean ε₂, smoothed, has peaks of 12 at 2.8 eV and 26 at 4.6 eV.", "Light of 589 nm lies above the direct gap, so the index there is the real part of a complex one, which we haven't tested and which can change fast with the wavelength. The index rises by 0.7026 from 656 to 486 nm, for an Abbe number of 3.8, which doesn't count, since the crystal absorbs at or near those wavelengths.", "Sunlight (AM1.5G) offers 46.2 mA/cm² above the band gap of 1.04 eV, of which a film 500 nm thick on a mirror, with no reflection at its front, absorbs 43.2. With only the radiative loss of a perfect absorber with that gap, a film's efficiency would be 29.6%.", "Spin–orbit coupling, which is left out, narrows the least direct gap by 0.12 eV, and may move the onsets by as much.", "The remaining notes are on the crystal's structure and ground state.", "At its size, the gap in r²SCAN+rVV10 is typically 20 to 40% too narrow, by our tests, and can be under half the real one."]}, "run_times": {"this_property": ["HSE06 single point (8 atoms, 5×5×5 k-mesh): 11 s on 16 vCPUs (AMD EPYC).", "r²SCAN+rVV10 single point with independent-particle optics, 2 runs (8 atoms, 256 k-points): 15 s (1 k-point for the optics, 13 empty bands) and 1.7 min (39 empty bands) on 4 vCPUs (AMD EPYC).", "Together these used 11 vCPU-minutes."]}}